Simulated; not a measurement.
{"formula": "AlSiTe", "space_group": "R-3m", "property": "Seebeck coefficient against doping and temperature", "of": {"carriers": "holes"}, "method": {"name": "Boltzmann equation at a constant relaxation time, on r²SCAN's bands with spin–orbit coupling and without rVV10", "program": "The DFT code and BoltzTraP2 26.3.1", "known_error": "In our only tests with gaps over 1 eV in r²SCAN, on three oxides and TiCoSb, whose gaps reach 2.2 eV, it fell short of all 14 measured coefficients, typically by a third. Our checks add no k-points between the lines that a note describes, so a value can occasionally be off by several times what they show, above all where many bands cross near an edge, as in a supercell."}, "notes": ["Each mass is that of one parabolic band with as many holes and the same conductivity or Seebeck coefficient. Those are of the holes alone, and count the undoped crystal's own among them.", "The values without an axis are for grains of all orientations side by side.", "While one sign of carrier conducts, the coefficient depends on how the relaxation time changes with energy, and not on its length. The second set of values has scattering in proportion to the density of states, which in doped crystals missed measurements by more, nearly always falling short, and sometimes had the wrong sign.", "The highest power factor is sought among the dopings of 10¹⁷ to 10²¹ per cm³ that give the coefficient the carriers' own sign, and leave the Fermi level within 0.5 eV of the gap.", "Doping only moves the Fermi level in the static crystal's bands, which is crude at 10²¹ per cm³. Phonon drag and polarons are left out, and whether the crystal can be so doped or so heated isn't calculated.", "The remaining notes are on the crystal's structure and ground state.", "Without spin–orbit coupling, a narrow gap in r²SCAN+rVV10 of a compound of Sb, Te, Hg or Tl can be too wide as well as too narrow."], "caution": "Some of these results are doubtful; see the notes after them.", "values": {"net_doping_per_cm3": [1e+18, 1e+19, 1e+20, 1e+21], "seebeck_coefficient_microvolt_per_K": {"300 K": [407, 216, 72, null], "600 K": [500, 304, 130, null], "900 K": [541, 358, 173, null]}, "seebeck_coefficient_with_scattering_by_density_of_states_microvolt_per_K": {"300 K": [357, 170, 41, null], "600 K": [446, 251, 84, null], "900 K": [495, 301, 120, null]}, "seebeck_coefficient_by_axis_microvolt_per_K": {"a": {"300 K": [411, 221, 78, null], "600 K": [509, 314, 142, null], "900 K": [535, 374, 191, null]}, "c": {"300 K": [405, 215, 70, null], "600 K": [496, 300, 126, null], "900 K": [544, 351, 166, null]}}, "conductivity_over_relaxation_time_1e18_per_ohm_m_s": {"300 K": [0.076, 0.74, 6.6, null], "600 K": [0.069, 0.68, 6.2, null], "900 K": [0.064, 0.62, 5.8, null]}, "conductivity_over_relaxation_time_by_axis_1e18_per_ohm_m_s": {"a": {"300 K": [0.029, 0.28, 2.7, null], "600 K": [0.027, 0.27, 2.6, null], "900 K": [0.027, 0.27, 2.6, null]}, "c": {"300 K": [0.17, 1.7, 14, null], "600 K": [0.15, 1.5, 13, null], "900 K": [0.14, 1.3, 12, null]}}, "undoped_seebeck_coefficient_microvolt_per_K": {"600 K": 182, "900 K": 71}, "undoped_seebeck_coefficient_with_scattering_by_density_of_states_microvolt_per_K": {"600 K": 849, "900 K": 566}, "undoped_seebeck_coefficient_by_axis_microvolt_per_K": {"a": {"600 K": -416, "900 K": -359}, "c": {"600 K": 680, "900 K": 487}}, "undoped_conductivity_over_relaxation_time_1e18_per_ohm_m_s": {"600 K": 0.00016, "900 K": 0.011}, "undoped_conductivity_over_relaxation_time_by_axis_1e18_per_ohm_m_s": {"a": {"600 K": 0.00011, "900 K": 0.0081}, "c": {"600 K": 0.00026, "900 K": 0.017}}, "undoped_carriers_of_each_sign_per_cm3": {"600 K": 1400000000000000.0, "900 K": 1e+17}, "fermi_level_below_the_valence_band_top_eV": {"300 K": [-0.06, 0.01, 0.14, null], "600 K": [-0.17, -0.05, 0.12, null], "900 K": [-0.31, -0.13, 0.09, null]}, "conductivity_mass_in_electron_masses": {"300 K": [0.37, 0.38, 0.43, null], "600 K": [0.41, 0.42, 0.45, null], "900 K": [0.45, 0.45, 0.49, null]}, "seebeck_mass_in_electron_masses": {"300 K": [0.51, 0.51, 0.53, null], "600 K": [0.52, 0.53, 0.54, null], "900 K": [0.53, 0.54, 0.54, null]}, "highest_power_factor_over_relaxation_time_1e10_W_per_m_K2_s": {"300 K": 4.0, "600 K": 11, "900 K": 18}, "doping_at_that_power_factor_per_cm3": {"300 K": 3e+19, "600 K": 9e+19, "900 K": 1e+20}, "seebeck_coefficient_at_that_power_factor_microvolt_per_K": {"300 K": 136, "600 K": 140, "900 K": 152}, "gap_of_these_bands_eV": 1.13}, "structure": {"cell": {"a": 3.993, "c": 35.346}, "sites": [["Al", "6c", 0, 0, 0.2458], ["Si", "6c", 0, 0, 0.177], ["Te", "6c", 0, 0, 0.3842]], "relaxed_in": "r²SCAN+rVV10", "starting_structure": "a calculated one, made by putting other elements into a structure from the Materials Project or the Crystallography Open Database and relaxing it with the learned potential PET-OMat"}, "ground_state": {"method": "r²SCAN+rVV10", "program": "dft", "energy_above_hull_meV_per_atom": 0, "magnetic_order": "none"}, "notes_on_the_results": {"notes": ["The undoped crystal's own electrons and holes change the coefficient by 10 μV/K or more up to 10¹⁸ per cm³ at 900 K, and the second set's often at heavier doping and lower temperature too. Those values hang on the gap, and on giving electrons and holes the same relaxation time. r²SCAN usually makes a gap too narrow. HSE06 gives these bands a gap of 1.44 eV.", "The bands have a gap of 1.13 eV, against a gap of 1.18 eV without spin–orbit coupling.", "Within 0.3 eV of their top, the valence bands have maxima at the zone-boundary point k = (0, 0, 1.5) (one valley). Here k is in the reciprocal axes of the conventional cell. Valleys with a barrier of under 15 meV between them count as one. Where two bands cross, the interpolation can make the crossing look like a valley.", "The sums count the calculated bands' states within 1.2 eV of the band edges, with BoltzTraP2's limit on the Fermi function's argument (fd._FD_XMAX) set to 60. For the second set, our script finds the mean squared velocity at each energy in bins of 0.005 meV, on up to eight randomly shifted k-meshes.", "BoltzTraP2 interpolated the bands from 1,184 k-points that symmetry leaves distinct, and misses further points near the edges by about 1 meV. The crystal's lattice planes lie up to 11.8 Å apart, so each k-point near a band edge was put on a line of 16 across the zone, at right angles to those planes. As a check, the sums were repeated with lines of half as many, and with a Fourier series that is smoother from one line to the next, each time with other random shifts. That changes the given tables of Seebeck coefficients and conductivities by 1% or less, with a coefficient's size taken as at least 86 μV/K and at most 500.", "The undoped values hang on the gap, and the coefficient above all on the assumption that electrons and holes have the same relaxation time. At 600 K they hold only for a perfect crystal, since a real one's defects can outnumber so few carriers. At 300 K so few carriers cross the gap that they aren't given.", "A null Seebeck coefficient at one doping is where the Fermi level would lie over 0.5 eV beyond the gap, which wasn't calculated."]}, "run_times": {"this_property": ["r²SCAN single point, 2 runs (6 atoms): 7 s (100 k-points) and 10 s (338 k-points) on 4 vCPUs (AMD EPYC).", "r²SCAN single point with band energies, 3 runs (6 atoms, 100 k-points): from 5 s (bands at 26 k-points) to 11 s (bands at 60 k-points) on 4 vCPUs (AMD EPYC), summing to 24 s.", "r²SCAN+SOC single point with band energies, 3 runs (6 atoms, 100 k-points): from 8 s (bands at 42 k-points) to 16 s (bands at 130 k-points) on 16 vCPUs (Intel Xeon), summing to 39 s.", "r²SCAN+SOC single point with band energies, 4 runs (6 atoms, 100 k-points): from 55 s (bands at 225 k-points) to 64 s (bands at 226 k-points) on 4 vCPUs (Intel Xeon), summing to 4.0 min.", "BoltzTraP2, band interpolation and Boltzmann transport, 3 runs (6 atoms, 9 bands): from 17 s (600 irreducible k-points) to 24 s (1,184 irreducible k-points) on 4 vCPUs (AMD EPYC), summing to 61 s.", "BoltzTraP2, band interpolation and search for valleys (6 atoms, 9 bands, 288 irreducible k-points): 3 s on 4 vCPUs (AMD EPYC).", "Together these used 33 vCPU-minutes."]}}